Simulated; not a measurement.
{"formula": "C10H12O8", "space_group": "P-1", "property": "spin–orbit splittings at the band edges", "method": {"name": "r²SCAN with spin–orbit coupling", "program": "dft", "known_error": "In our tests on 11 semiconductors with no atom heavier than tellurium, r²SCAN's split-off energies were typically 5% under the measured ones (in Carrier and Wei, arXiv:cond-mat/0403409), while its gaps are usually too narrow, and its spin splittings have had only one test against measurement (Sakano et al., arXiv:1205.3005)."}, "notes": ["The bands, and so the gap, were made self-consistent with spin–orbit coupling, with no atom moved.", "The crystal has an inversion, which with time reversal keeps every level twofold, so no band's spins are split.", "Coordinates of k are in the reciprocal axes of the conventional cell.", "The remaining notes are on the crystal's structure and ground state.", "In a crystal of molecules, the gap in r²SCAN+rVV10 was typically 35 to 45% narrower than by G₀W₀ in our tests."], "values": {"r²SCAN_gap_without_the_coupling_eV": 3.3, "r²SCAN_gap_with_the_coupling_eV": 3.3, "valence_top_at": "zone-boundary point k = (0, 0.5, −0.5)", "conduction_bottom_at": "zone-boundary point k = (0, 0.5, −0.5)", "valence_spin_splitting_meV": 0, "valence_spin_splitting_coefficient_α_eV_Å": 0, "conduction_spin_splitting_meV": 0, "conduction_spin_splitting_coefficient_α_eV_Å": 0}, "structure": {"cell": {"a": 4.859, "b": 7.148, "c": 8.566, "alpha": 107.21, "beta": 101.41, "gamma": 92.15}, "sites": [["C", "2i", 0.0745, 0.2875, 0.3159], ["C", "2i", 0.0752, 0.4224, 0.4875], ["C", "2i", 0.2372, 0.3691, 0.6322], ["C", "2i", 0.2784, 0.2246, 0.0825], ["C", "2i", 0.4085, 0.8195, 0.2876], ["H", "2i", 0.0899, 0.2465, -0.0003], ["H", "2i", 0.2806, 0.0695, 0.0721], ["H", "2i", 0.2512, 0.9004, 0.3454], ["H", "2i", 0.3102, 0.6881, 0.186], ["H", "2i", 0.4667, 0.2819, 0.0551], ["H", "2i", 0.4638, 0.086, 0.7558], ["O", "2i", 0.0926, 0.8579, 0.7497], ["O", "2i", 0.2117, 0.4368, 0.7753], ["O", "2i", 0.2805, 0.3406, 0.2527], ["O", "2i", 0.4131, 0.2373, 0.5815]], "relaxed_in": "r²SCAN+rVV10", "starting_structure": "a measured one from the Crystallography Open Database"}, "ground_state": {"method": "r²SCAN+rVV10", "program": "dft", "energy_above_hull_meV_per_atom": 253, "magnetic_order": "none"}, "notes_on_the_results": {"notes": ["Without the coupling, neither edge is a threefold level that lies clear of the other bands, so no split-off energy is given.", "The remaining notes are on the crystal's structure and ground state.", "Its volume ends 5% smaller than in the measured structure from which it began. The calculation leaves out thermal and zero-point expansion.", "Another structure of this formula, a measured one (COD 2007015) in space group P-1 too, made of separate C₅H₆O₄ molecules, lies 80 meV per atom below the crystal."]}, "run_times": {"this_property": ["r²SCAN single point, 2 runs (30 atoms): 6 s (45 k-points) and 12 s (160 k-points) on 16 vCPUs (AMD EPYC).", "r²SCAN single point with band energies, 3 runs (30 atoms, 45 k-points): from 7 s (bands at 30 k-points) to 9 s (bands at 39 k-points) on 16 vCPUs (AMD EPYC), summing to 25 s.", "r²SCAN+SOC single point with band energies (30 atoms, 45 k-points, with a search for the band edges over many further k-points): 21 s on 16 vCPUs (AMD EPYC).", "Together these used 17 vCPU-minutes."]}}